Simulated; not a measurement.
{"formula": "ScZr4In", "space_group": "Cmmm", "property": "relaxed structure and formation energy", "method": {"name": "r²SCAN", "program": "dft", "known_error": "On alloys and other crystals with few anions or none in our tests, it missed measured formation enthalpies by 0.05 eV per atom and volumes by 1.5% on average. Its competing phases and elements may have used any of our builds. Put on one zero, their energies agreed within 0.13 meV per atom in nine of ten, but about one magnetic run in fifty ended in another state."}, "notes": ["A learned potential took the relaxation's first steps, and DFT finished it. No distortion of lower symmetry was looked for, except any that an order of spins or orbitals brings, so the crystal may be unstable against one.", "The hull is built from a list of measured and predicted phases of these elements, in the same method. Most of those were relaxed by a learned potential and then loosely by DFT, which in a few left the potential's cell as it was.", "In our tests the cohesive energies of 22 transition metals missed by 0.4 eV per atom on average, and a compound carries its elements' errors in proportion.", "The states at the Fermi level are averaged over about 0.1 eV.", "A label such as Zr1 counts that element's sites, in the structure's order.", "The formation energy is relative to hcp Sc (ferromagnetic in r²SCAN, unlike the real metal; the moments lower that metal by about 40 meV per Sc atom), ω-Zr (lower in r²SCAN than its usual form) and tetragonal In.", "Our list of phases has no other structure of this formula, so none was compared."], "caution": "Some of these results are doubtful; see the notes after them.", "structure": {"cell": {"a": 4.451, "b": 14.256, "c": 4.351}, "sites": [["Sc", "2a", 0, 0, 0], ["Zr", "4i", 0, 0.3325, 0], ["Zr", "4j", 0, 0.1721, 0.5], ["In", "2c", 0.5, 0, 0.5]], "relaxed_in": "r²SCAN", "before_relaxation": {"source": "a calculated one from the Alexandria database", "space_group": "Cmmm", "cell": {"a": 4.439, "b": 14.233, "c": 4.361}, "sites": [["Sc", "2a", 0, 0, 0], ["Zr", "4i", 0, 0.3325, 0], ["Zr", "4j", 0, 0.1711, 0.5], ["In", "2c", 0.5, 0, 0.5]]}}, "values": {"formation_energy_eV_per_atom": -0.186, "energy_above_hull_meV_per_atom": 35, "cohesive_energy_eV_per_atom": 5.05, "band_gap_eV": 0.0, "states_at_fermi_level_per_eV_per_atom": 0.97, "unenhanced_sommerfeld_coefficient_mJ_per_K2_per_mol_of_atoms": 2.3, "density_g_per_cm3": 6.31, "volume_Å3_per_atom": 23.01, "magnetic_order": "ferromagnetic", "kind_of_order_is_decided_in_this_method": false, "net_moment_μB_per_formula_unit": 0.82, "dimensions_of_bonding": 3, "is_polar": false, "nearest_neighbours_Å": {"Sc–In": 3.11, "Zr–Zr": 3.11}, "neighbours": {"Sc": "4 In at 3.11 Å and 8 Zr (4 at 3.26 and 4 at 3.28 Å) [cuboctahedron]", "Zr1": "8 Zr (4 at 3.11, 2 at 3.16 and 2 at 3.24 Å), 2 In at 3.23 Å and 2 Sc at 3.26 Å [cuboctahedron]", "Zr2": "8 Zr (4 at 3.11, 2 at 3.14 and 2 at 3.16 Å), 2 Sc at 3.28 Å and 2 In at 3.31 Å [cuboctahedron]", "In": "4 Sc at 3.11 Å and 8 Zr (4 at 3.23 and 4 at 3.31 Å) [cuboctahedron]"}, "lowest_mixture_of_other_formulas": [{"formula": "Zr3In", "space_group": "Pm-3m", "share_of_atoms": 0.421, "formation_energy_eV_per_atom": -0.298, "structure_is_from": "the Materials Project"}, {"formula": "ScZr8", "space_group": "P6/mmm", "share_of_atoms": 0.395, "formation_energy_eV_per_atom": -0.02, "structure_is_by_analogy": true}, {"formula": "Sc2In", "space_group": "P6_3/mmc", "share_of_atoms": 0.184, "formation_energy_eV_per_atom": -0.477, "structure_is_from": "the Materials Project"}], "energy_above_that_mixture_meV_per_atom": 35}, "notes_on_the_results": {"notes": ["The magnetic order is undecided, since the lowest states are too close to rank with confidence. DFT often gives a metal weak moments that the real one lacks, so this one's may not be real."]}, "run_times": {"relaxation_and_ground_state": ["The learned potential PET-MAD, first guess at the structure, which DFT may not use (6 atoms): 11 s on 4 vCPUs (AMD EPYC).", "r²SCAN single point, 10 runs: from 12 s (6 atoms, 216 k-points, light settings) to 72 s (12 atoms, 108 k-points, spin-polarised, light settings) on 4 vCPUs (Intel Xeon), summing to 5.5 min.", "r²SCAN single point, 3 runs (spin-polarised): from 18 s (6 atoms, 672 k-points) to 43 s (12 atoms, 144 k-points, light settings) on 16 vCPUs (Intel Xeon), summing to 1.7 min.", "r²SCAN relaxation (6 atoms, 280 k-points, spin-polarised, 6 steps): 45 s on 16 vCPUs (Intel Xeon).", "r²SCAN relaxation (6 atoms, 280 k-points, 5 steps): 27 s on 4 vCPUs (Intel Xeon).", "r²SCAN single point with band energies (6 atoms, 672 k-points, bands at 286 k-points, spin-polarised): 42 s on 16 vCPUs (Intel Xeon).", "Together these used 74 vCPU-minutes."]}}